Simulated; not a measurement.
{"title": "HF breaking the Si–Si back bond of (*GeH)(*Si)₂SiH, on Si₀.₅Ge₀.₅(100)-(2×1), with one H on each dimer atom, at site 6", "sort": "cleavage of a back bond", "process": "chemical etching, by neutral molecules or atoms in a vacuum, with no ions, light or solvent", "equation": "(*GeH)(*Si)₂SiH + HF(g) → (*GeH)(*Si)SiHF + *SiH", "notation": "A star marks an atom that is bound to the rest of the solid, a dot a dangling bond, and (g) one molecule or atom in the gas.", "surface": "Si₀.₅Ge₀.₅(100)-(2×1), with one H on each dimer atom.", "molecules": ["HF, hydrogen fluoride"], "series": [{"series": "A molecule breaks one of a surface atom's bonds (the proton's relay: none; the surface: Si₀.₅Ge₀.₅(100)-(2×1), with one H on each dimer atom; the site: 6; the bond: to *Si (a back bond); the atom's end groups: H; the atom's bonds to the solid: 3)", "what_changes": "the etchant", "here": "HF"}, {"series": "A molecule breaks one of a surface atom's bonds (the etchant: HF; the proton's relay: none; the surface: Si₀.₅Ge₀.₅(100)-(2×1), with one H on each dimer atom; the site: 6; the atom's end groups: H; the atom's bonds to the solid: 3; the kind of bond: one to the solid)", "what_changes": "the bond", "here": "to *Si (a back bond)"}, {"series": "A molecule breaks one of a surface atom's bonds (the etchant: HF; the proton's relay: none; the surface: Si₀.₅Ge₀.₅(100)-(2×1), with one H on each dimer atom; the site: 6; the bond: to *Si (a back bond); the atom's bonds to the solid: 3)", "what_changes": "the atom's end groups", "here": "H"}, {"series": "A molecule breaks one of a surface atom's bonds (the etchant: HF; the proton's relay: none; the atom's end groups: H; the atom's bonds to the solid: 3; the kind of bond: one to the solid)", "what_changes": "the surface and its site, and where an atom has unlike bonds the one that breaks", "here": "Si₀.₅Ge₀.₅(100)-(2×1), with one H on each dimer atom; site 6; (*GeH)(*Si)₂SiH; bond to *Si (a back bond)"}], "method": {"slab": "The slab was cut from the bulk crystal, with 7 atomic layers and an H-capped back. The lowest 2 layers and their H are held. For this record DFT relaxed all but the 32 held atoms of the slab's 80 (Ge₂₈Si₂₈H₂₄), in a periodic cell of 11.07 by 11.07 Å at 90° (1.22 nm²) that is 25 Å high. The cell's sides and the held atoms' places were set beforehand, with our DFT code, another plane-wave PAW code.", "dft": "Plane-wave PAW DFT in VASP 6.6.1, with a cutoff of 500 eV, a 2×2 mesh of k-points shifted from Γ by 0.5 and 0.5 of a step, Gaussian smearing of 0.01 eV and a dipole correction. Each gas is one molecule in a box, at the same cutoff. The PAW datasets are VASP's F_GW_new, Ge_GW, H_GW and Si, whose projectors are applied in real space on slabs. Structures were converged on r²SCAN+rVV10's own forces, to 0.03 eV/Å unless a doubt says otherwise, by our optimiser, in which a learned potential only chooses the next point. A few later relaxations took BFGS steps instead. Each energy is then a single point from a fresh start, with its total moment held at a whole number. Where a closed shell on a slab had orbitals that polarise easily, or a narrow gap, a start with opposed moments was tried too, and a triplet if that won, if the gap was narrow or, in r²SCAN+rVV10, if one atom had filled and empty levels close together. A molecule with a small gap was tried at other total moments. Other methods began from r²SCAN+rVV10's moments, and on a slab kept an open shell's total. The lowest state is given, and that search can miss a lower one. The values in HSE06-D3(BJ), rev-vdW-DF2 and RPBE are such single points on r²SCAN+rVV10's structures, and not those methods' own minima or saddles. RPBE has no dispersion term, so can put a state that dispersion binds, as it does a large adsorbed molecule, far too high. Short launches in RPBE start each run, seed its spins, and print the charges of r²SCAN+rVV10's orbitals, which they then hold still. Their energies and forces, of which VASP can warn, aren't used. HSE06's exact exchange is on VASP's coarser grid (PRECFOCK = Fast), which by an estimate puts about 1% of such cases off by 0.02 to 0.05 eV, or over 10% of a small value.", "search": "Paths were searched with the potential PET-MAD (PET-MAD-S 1.6, learned from r²SCAN without spin), with D3(BJ) added. From 2 choices of reacting atoms it relaxed 102 poses with the bonds half made, tried to climb from 8 of them to saddles, and drove the bonds from 10 other starts, and found 18 paths, repeats included. 3 of the lowest paths were then tried in DFT. The record gives one that runs downhill from the gas if there is one, and otherwise the lowest, preferring those without side reactions. Each saddle has a negative curvature in DFT, and was followed down on both sides. A lower path, or another reaction altogether, may exist. Any barrier between the gas and the path's start wasn't searched for in DFT. Beside those counts, a second search from 26 new starts, with another learned potential, offered DFT two further paths. The path that is given came from it. The lowest product was also sought by a second search, from new starts.", "clusters": "A value “on a cluster” is the slab's in HSE06-D3(BJ), plus the named method's less HSE06-D3(BJ)'s on H17FGe2Si7, which is cut from each structure around the reacting atoms, with H on its 12 cut bonds. A gas is its own cluster. Those runs are PySCF's, all-electron and scalar-relativistic (X2C), with density fitting and no counterpoise correction. The functionals are in x2c-TZVPPall with added diffuse functions, and the VV10 and rVV10 terms are evaluated on densities that were converged without them. Whatever the cluster leaves out, such as most of a molecule's binding by dispersion, stays the hybrid's. As a test of the cut, the change from r²SCAN+rVV10 to HSE06-D3(BJ) in the barrier differs by 0.00 eV between cluster and slab, or 0% of that value. In six steps of deposition, ωB97M-V's values on a cluster lay a mean 0.07 eV (6%) from its values on the whole slab in our DFT code, mostly binding more, and 0.19 eV (25%) for one adsorption.", "zero_point_terms": "They are harmonic, from the vibrations of 12 atoms at and around the reacting bonds, with all the others held. DFT's are from central differences of 0.03 Å, which soften the turning of an X–H, so that a free H₂'s or HF's reads up to about 200i cm⁻¹. "}, "known_errors": ["Where 17 saddles from the same search were set against experiments, mostly for small molecules on silicon and metals, r²SCAN+rVV10's energy from the gas was off by 0.38 eV on average (70% of their mean size), and too low in 16. Against seven measured activation energies of eliminations from silanes, halodisilanes and germanes in the gas, r²SCAN+rVV10 with zero-point terms was off by 0.18 eV on average (8%), and missed our mark on the changes between like reactions (0.28 eV off, or about 100% of their mean size). On those molecules ωB97M-V (7%) and CCSD(T) (5%) met our marks. The highest step of one atom's removal didn't predict the measured activation energies of eight whole etches of Si and SiO₂, and missed our mark. Three of those, all by halogens or their atoms, had a stage for which no path to a stable product was found, and the other five were off by 0.8 eV on average (about 80%). These checks, and any counts of repeated searches, are from calculations in our DFT code, another code. The quickest 26 of 28 steps that were searched afresh in both codes had the same sort of outcome, though in one a search found only a part of the path. Their r²SCAN+rVV10 barriers and other energies differed by a mean 0.018 eV (under 2%), and by at most 0.05 eV but for two reaction energies (0.13 and 0.28 eV), whose searches probably found different products. The other 2 weren't compared.", "In a random 44 steps with a whole barrier, a harder search from another seed moved that by a mean 0.04 eV (3%), and lowered no highest saddle by over 0.05 eV, but in two it found only a barrier 0.3 or 0.5 eV (5 or 48%) higher. Of eight with a partial or stray path, it lowered one by 1.05 eV (75% of those barriers' mean). Of 11 with no barrier, it gave a saddle in one. ", "Energies are electronic ones, extrapolated to no smearing, with no zero-point, thermal or entropy terms and no spin–orbit coupling. They hold for this slab and coverage, and the slab's size wasn't varied for this case."], "doubts": ["The alloy is one random arrangement, with each layer half Ge and every dimer Si–Ge, whereas Ge gathers at a real face."], "reacting_bonds": {"mechanism_searched": "The reacting Si atom gains F, and the Si atom from which it parts gains H.", "site_and_mechanism": "directly", "bonds_to_form": ["Si55–F81", "Si48–H82"], "bonds_to_break": ["F81–H82", "Si55–Si48"]}, "outcome": "One saddle was found on the path.", "values": [{"quantity": "barrier", "definition": "The energy of the saddle less that of the path's start.", "eV": {"r²SCAN+rVV10": 1.59, "HSE06-D3(BJ)": 1.77, "rev-vdW-DF2": 1.48, "RPBE": 1.64, "ωB97M-V on a cluster": 1.81}, "agreement": "The slab's 3 methods with dispersion span 0.29 eV, or 18% of r²SCAN+rVV10's value.", "zero_point_term_to_add_eV": {"r²SCAN+rVV10": -0.13}}, {"quantity": "saddle's energy from the gas", "definition": "The energy of the saddle less that of the reactants apart. It's negative where the saddle lies below the gas's level.", "eV": {"r²SCAN+rVV10": 1.35, "HSE06-D3(BJ)": 1.58, "rev-vdW-DF2": 1.26, "RPBE": 1.67, "ωB97M-V on a cluster": 1.61}, "agreement": "The slab's 3 methods with dispersion agree on the sign, and span 0.32 eV, or 24% of r²SCAN+rVV10's value. RPBE, without dispersion, has the same sign as r²SCAN+rVV10.", "zero_point_term_to_add_eV": {"r²SCAN+rVV10": -0.09}}, {"quantity": "reverse barrier", "definition": "The energy of the saddle less that of the path's end.", "eV": {"r²SCAN+rVV10": 1.96, "HSE06-D3(BJ)": 2.0, "rev-vdW-DF2": 1.79, "RPBE": 1.87, "ωB97M-V on a cluster": 2.26}, "agreement": "The slab's 3 methods with dispersion span 0.21 eV, or 11% of r²SCAN+rVV10's value.", "zero_point_term_to_add_eV": {"r²SCAN+rVV10": -0.12}}, {"quantity": "adsorption energy", "definition": "The energy of the path's start less that of the reactants apart. It's negative where the gas binds, before it reacts. Only places near the reacting sites were searched.", "eV": {"r²SCAN+rVV10": -0.24, "HSE06-D3(BJ)": -0.2, "rev-vdW-DF2": -0.21, "RPBE": 0.02, "ωB97M-V on a cluster": -0.2}, "agreement": "The slab's 3 methods with dispersion agree on the sign, and span 0.04 eV, or 17% of r²SCAN+rVV10's value.", "zero_point_term_to_add_eV": {"r²SCAN+rVV10": 0.04}}, {"quantity": "reaction energy", "definition": "The energy of the path's end less that of the reactants apart. It's negative where the step releases energy. The product is the minimum in which this path ends, and may not be the lowest.", "eV": {"r²SCAN+rVV10": -0.61, "HSE06-D3(BJ)": -0.43, "rev-vdW-DF2": -0.53, "RPBE": -0.21, "ωB97M-V on a cluster": -0.65}, "agreement": "The slab's 3 methods with dispersion agree on the sign, and span 0.18 eV, or 30% of r²SCAN+rVV10's value. RPBE, without dispersion, has the same sign as r²SCAN+rVV10.", "zero_point_term_to_add_eV": {"r²SCAN+rVV10": 0.03}}, {"quantity": "reaction energy to the lowest product found", "definition": "The same equation's energy, to the lowest product found, which was built from another form of it by exchanging the places of unlike groups on one or two atoms, and relaxed by DFT. No path to that product was calculated. This case's series take this value. Its route or site: directly. In it Si48 is bonded to H82, Si35, Si40 and Ge56; Si55 is bonded to H79, F81, Si47 and Ge54; F81 is bonded to Si55; H82 is bonded to Si48.", "eV": {"r²SCAN+rVV10": -0.73, "HSE06-D3(BJ)": -0.54, "rev-vdW-DF2": -0.65, "RPBE": -0.3}, "agreement": "The slab's 3 methods with dispersion agree on the sign, and span 0.19 eV, or 26% of r²SCAN+rVV10's value. RPBE, without dispersion, has the same sign as r²SCAN+rVV10."}], "rate_constants": {"about": "log₁₀ of rates in s⁻¹ over one saddle at one site, by harmonic transition-state theory. Each takes its method's energies, and r²SCAN+rVV10's quantum vibrations of the atoms that the zero-point terms cover, with those under 50 cm⁻¹ raised to that. The spread is that of the methods with dispersion. It isn't the whole error, since tunnelling, other paths, anharmonic motion and the other atoms' entropy are left out. None is given where a barrier is too low for the theory, or from a molecule that the method binds by under 3kT. They haven't been checked against measurements, and aren't rates of growth or etching.", "tables": [{"of": "From the gas over the saddle. It's for a free site and an ideal gas at 1 Torr, and holds while adsorbed molecules mostly desorb again. None is given where they would mostly fill the site.", "rates": [{"celsius": 25, "log10_per_second": {"r²SCAN+rVV10": -18.0, "HSE06-D3(BJ)": -21.8, "rev-vdW-DF2": -16.5, "RPBE": -23.4, "ωB97M-V on a cluster": -22.5}, "spread_in_decades": 6.0}, {"celsius": 250, "log10_per_second": {"r²SCAN+rVV10": -8.8, "HSE06-D3(BJ)": -11.0, "rev-vdW-DF2": -8.0, "RPBE": -11.9, "ωB97M-V on a cluster": -11.4}, "spread_in_decades": 3.4}, {"celsius": 600, "log10_per_second": {"r²SCAN+rVV10": -3.8, "HSE06-D3(BJ)": -5.1, "rev-vdW-DF2": -3.3, "RPBE": -5.7, "ωB97M-V on a cluster": -5.4}, "spread_in_decades": 2.1}]}, {"of": "From the path's start over the saddle. The molecule can desorb instead, so this doesn't rank gases by how readily they react.", "rates": [{"celsius": 25, "log10_per_second": {"r²SCAN+rVV10": -12.7, "HSE06-D3(BJ)": -15.8, "rev-vdW-DF2": -10.8, "RPBE": null, "ωB97M-V on a cluster": -16.5}, "spread_in_decades": 5.7}, {"celsius": 250, "log10_per_second": {"r²SCAN+rVV10": -2.1, "HSE06-D3(BJ)": -3.9, "rev-vdW-DF2": -1.0, "RPBE": null, "ωB97M-V on a cluster": -4.3}, "spread_in_decades": 3.3}]}, {"of": "Backwards from the path's end over the saddle.", "rates": [{"celsius": 25, "log10_per_second": {"r²SCAN+rVV10": -18.4, "HSE06-D3(BJ)": -19.1, "rev-vdW-DF2": -15.5, "RPBE": -17.0, "ωB97M-V on a cluster": -23.5}, "spread_in_decades": 8.0}, {"celsius": 250, "log10_per_second": {"r²SCAN+rVV10": -4.8, "HSE06-D3(BJ)": -5.2, "rev-vdW-DF2": -3.1, "RPBE": -3.9, "ωB97M-V on a cluster": -7.6}, "spread_in_decades": 4.5}, {"celsius": 600, "log10_per_second": {"r²SCAN+rVV10": 2.6, "HSE06-D3(BJ)": 2.3, "rev-vdW-DF2": 3.5, "RPBE": 3.1, "ωB97M-V on a cluster": 0.8}, "spread_in_decades": 2.7}]}]}, "states": {"about": "All of these are r²SCAN+rVV10's, unless a key names another method. An atom's number is its place in the cell, and a bonded neighbour is any atom within about 1.3 times the sum of the covalent radii, which at a saddle can be a mere contact. Energies count from the surface before the step, with any arriving gas far away. An imaginary wavenumber is from DFT's curvature along a direction that the optimiser's model gave, so its size is roughly a lower limit. Stiff vibrations are the harmonic ones above 1300 cm⁻¹, of the atoms around the reacting bonds alone. A slab's gap and edges are those of the whole thin slab at its k-points, surface states and underside included, so they aren't the material's own. Those points omit Γ, so they can overstate even the slab's gap, and serve only to compare states. Where a molecule has no bound empty level, its LUMO is a state of its box. The dipole is the whole cell's, and is positive where its positive end is on top. Bader's charges are left out where their basins were doubtful, and on a slab with covalent bonds between like atoms, where their signs can mislead. Hirshfeld's are on another scale, and are usually several times smaller. ", "in_order": [{"state": "the surface before the step", "is": "a minimum", "lengths_Å": {"Si55–Si48": 2.36}, "stiff_vibrations_per_cm": [2081, 2084, 2155], "bonded_neighbours_Å": {"Si48": "Si35 2.35, Si55 2.36, Si40 2.40, Ge56 2.41", "Si55": "H79 1.49, Si47 2.35, Si48 2.36, Ge54 2.46"}, "hirshfeld_charges_e": {"Si48": 0.0, "Si55": 0.07}, "gap_eV": {"r²SCAN+rVV10": 1.68, "HSE06-D3(BJ)": 2.07}, "band_edges_from_the_vacuum_eV": {"r²SCAN+rVV10": {"highest_filled": -5.06, "lowest_empty": -3.38}, "HSE06-D3(BJ)": {"highest_filled": -5.27, "lowest_empty": -3.2}}, "dipole_e_Å": 0.01}, {"state": "the arriving gas", "is": "a molecule of HF", "lengths_Å": {"F81–H82": 0.92}, "stiff_vibrations_per_cm": [4055], "bonded_neighbours_Å": {"F81": "H82 0.92", "H82": "F81 0.92"}, "hirshfeld_charges_e": {"F81": -0.22, "H82": 0.22}, "homo_lumo_gap_eV": {"r²SCAN+rVV10": 9.72, "HSE06-D3(BJ)": 10.73}}, {"state": "the path's start", "is": "a minimum", "energy_eV": -0.24, "lengths_Å": {"Si55–F81": 3.68, "Si48–H82": 3.16, "F81–H82": 0.93, "Si55–Si48": 2.36}, "stiff_vibrations_per_cm": [1970, 2081, 2166, 3758], "bonded_neighbours_Å": {"Si48": "Si35 2.35, Si55 2.36, Si40 2.39, Ge56 2.41", "Si55": "H79 1.49, Si47 2.35, Si48 2.36, Ge54 2.46", "F81": "H82 0.93", "H82": "F81 0.93"}, "hirshfeld_charges_e": {"Si48": 0.0, "Si55": 0.07, "F81": -0.18, "H82": 0.15}, "gap_eV": {"r²SCAN+rVV10": 1.68, "HSE06-D3(BJ)": 2.07}, "dipole_e_Å": -0.02}, {"state": "the saddle", "is": "a saddle", "energy_eV": 1.35, "lengths_Å": {"Si55–F81": 2.02, "Si48–H82": 1.7, "F81–H82": 1.32, "Si55–Si48": 2.67}, "angles_deg": {"H82–F81–Si55": 59, "Si48–Si55–F81": 79, "F81–H82–Si48": 178, "Si55–Si48–H82": 40}, "imaginary_wavenumber_per_cm": 861, "stiff_vibrations_per_cm": [1347, 2057, 2094, 2172], "bonded_neighbours_Å": {"Si48": "H82 1.70, Si35 2.35, Si40 2.41, Si55 2.67, Ge56 2.40", "Si55": "H79 1.49, H82 1.76, F81 2.02, Si47 2.33, Si48 2.67, Ge54 2.52", "F81": "Si55 2.02", "H82": "Si48 1.70, Si55 1.76"}, "hirshfeld_charges_e": {"Si48": 0.04, "Si55": 0.17, "F81": -0.2, "H82": 0.01}, "gap_eV": {"r²SCAN+rVV10": 1.68, "HSE06-D3(BJ)": 2.08}, "dipole_e_Å": -0.08}, {"state": "the path's end", "is": "a minimum", "energy_eV": -0.61, "lengths_Å": {"Si55–F81": 1.61, "Si48–H82": 1.49, "F81–H82": 2.29, "Si55–Si48": 3.65}, "stiff_vibrations_per_cm": [2070, 2106, 2140, 2181], "bonded_neighbours_Å": {"Si48": "H82 1.49, Si35 2.34, Si40 2.35, Ge56 2.40", "Si55": "H79 1.49, F81 1.61, Si47 2.40, Ge54 2.43", "F81": "Si55 1.61", "H82": "Si48 1.49"}, "hirshfeld_charges_e": {"Si48": 0.06, "Si55": 0.25, "F81": -0.19, "H82": -0.09}, "gap_eV": {"r²SCAN+rVV10": 1.74, "HSE06-D3(BJ)": 2.14}, "dipole_e_Å": -0.1}]}, "structures": {"about": "Positions in Å of the reacting groups and the atoms that hold them, with the vacuum along +z. The minima and saddles are r²SCAN+rVV10's. The slab is periodic in its plane, so two bonded atoms may be printed a cell apart.", "the path's start": "Si35 2.77 -0.02 12.36; Si40 0.03 2.77 12.59; Si47 -1.29 -1.45 13.93; Si48 1.45 1.28 13.82; Ge54 2.27 -2.19 15.14; Si55 0.51 -0.47 15.09; Ge56 3.27 2.17 15.11; H79 0.18 -0.06 16.48; F81 0.16 2.88 16.56; H82 1.08 2.71 16.61", "the saddle": "Si35 2.76 -0.05 12.37; Si40 0.06 2.80 12.56; Si47 -1.32 -1.52 13.90; Si48 1.53 1.35 13.80; Ge54 2.23 -2.10 15.12; Si55 0.29 -0.50 15.26; Ge56 3.31 2.19 15.18; H79 0.23 -0.54 16.75; F81 -0.96 1.07 15.49; H82 0.15 1.18 14.77", "the path's end": "Si35 2.75 -0.02 12.36; Si40 0.04 2.84 12.49; Si47 -1.27 -1.52 14.07; Si48 1.48 1.42 13.70; Ge54 2.39 -2.39 15.22; Si55 0.32 -1.29 15.85; Ge56 3.22 2.18 15.16; H79 -0.19 -2.22 16.91; F81 0.48 0.10 16.65; H82 0.48 0.57 14.40"}, "run_times": ["search for the step's paths with the learned potential PET-MAD and D3(BJ) (82 atoms): 509 s on 16 vCPUs (AMD EPYC).", "starts for a second search with the learned potential PET-MAD and D3(BJ) (82 atoms): 212 s on 8 vCPUs (AMD EPYC).", "searches for saddles and their ends with a learned potential, and not DFT (82 atoms): 6 s on one shared H100.", "single points on a second search's paths with the learned potential PET-MAD and D3(BJ) (82 atoms): 33 s on 4 vCPUs (AMD EPYC).", "search for the lowest product with the learned potential PET-MAD and D3(BJ) (82 atoms): 185 s on 16 vCPUs (AMD EPYC).", "first guesses at the step's saddles with the learned potential PET-MAD and D3(BJ) (82 atoms): 276 s on 16 vCPUs (AMD EPYC).", "relaxations with a learned potential, and not DFT (82 atoms): 34 s on one shared H100.", "checks of the proposed structures with the learned potential PET-MAD and D3(BJ) (82 atoms): 17 s on 8 vCPUs (AMD EPYC).", "single points of a molecule or a capped cluster in HSE06-D3(BJ), ωB97M-V, r²SCAN+rVV10, in a triple-zeta basis, in PySCF, 4 runs (25 to 27 atoms): 220 to 500 s each on 16 vCPUs (AMD EPYC).", "single points of a molecule or a capped cluster in HSE06-D3(BJ), ωB97M-V, r²SCAN+rVV10, in a triple-zeta basis, in PySCF (2 atoms): 10 s on 8 vCPUs (AMD EPYC)."]}